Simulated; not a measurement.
{"formula": "Sr3IrZn3", "space_group": "C2/m", "property": "Bader charges", "method": {"name": "r²SCAN, with Bader's analysis of the density", "program": "our DFT code", "known_error": "In our tests on over 100 crystals, our DFT code's and VASP's mean charges of an element differed by 0.01 e in the median, and by about 0.3 e at most, in perchlorates, where our DFT code's match a calculation with all the electrons."}, "notes": ["Sites are numbered by element in the order of the structure's list, and are given only where an element's atoms differ by 0.05 e or more.", "A Bader charge is not an oxidation state: in a salt it's usually smaller, and in an alloy it also counts how the atoms share the space.", "Our own script averages the atoms' charges, and gives any maximum of the density on a bond between two like atoms of a non-metal or metalloid to those atoms.", "Electrons between the atoms, as in an electride, count as an atom's unless the density has a maximum there.", "The values leave out spin–orbit coupling."], "structure": {"cell": {"a": 11.469, "b": 4.392, "c": 15.756, "beta": 107.53}, "sites": [["Sr", "4i", 0.0247, 0, 0.3913], ["Sr", "4i", 0.107, 0, 0.9214], ["Sr", "4i", 0.2563, 0, 0.2464], ["Ir", "4i", 0.2747, 0, 0.6165], ["Zn", "4i", 0.3111, 0, 0.4619], ["Zn", "4i", 0.4033, 0, 0.9194], ["Zn", "4i", 0.4407, 0, 0.7615]], "relaxed_in": "r²SCAN", "starting_structure": "a calculated one from the Alexandria database"}, "values": {"mean_charges_e": {"Sr": 1.27, "Ir": -1.69, "Zn": -0.71}, "charges_of_unlike_sites_e": {"Sr1": 1.32, "Sr2": 1.22, "Sr3": 1.26, "Zn1": -0.09, "Zn2": -1.2, "Zn3": -0.83}, "mean_basin_volumes_Å3": {"Sr": 22.5, "Ir": 32.2, "Zn": 29.8}}, "ground_state": {"method": "r²SCAN", "program": "our DFT code", "energy_above_hull_meV_per_atom": 20, "magnetic_order": "none"}, "run_times": {"this_property": ["Our DFT code, r²SCAN single point with Bader charges (14 atoms, 288 k-points): 32 s on 16 vCPUs (AMD EPYC)."]}}